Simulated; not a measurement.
{"formula": "LaRu2PdGa4", "space_group": "R-3m", "property": "Bader charges", "method": {"name": "r²SCAN, with Bader's analysis of the density", "program": "our DFT code", "known_error": "In our tests on over 100 crystals, our DFT code's and VASP's mean charges of an element differed by 0.01 e in the median, and by about 0.3 e at most, in perchlorates, where our DFT code's match a calculation with all the electrons."}, "notes": ["Sites are numbered by element in the order of the structure's list, and are given only where an element's atoms differ by 0.05 e or more.", "A Bader charge is not an oxidation state: in a salt it's usually smaller, and in an alloy it also counts how the atoms share the space.", "Our own script averages the atoms' charges, and gives any maximum of the density on a bond between two like atoms of a non-metal or metalloid to those atoms.", "Electrons between the atoms, as in an electride, count as an atom's unless the density has a maximum there."], "values": {"mean_charges_e": {"La": 1.47, "Ru": -0.79, "Pd": -0.53, "Ga": 0.16}, "charges_of_unlike_sites_e": {"Ga1": 0.48, "Ga2": -0.15}, "mean_basin_volumes_Å3": {"La": 23.5, "Ru": 20.0, "Pd": 15.7, "Ga": 15.2}}, "structure": {"cell": {"a": 4.253, "c": 26.832}, "sites": [["La", "3a", 0, 0, 0], ["Ru", "6c", 0, 0, 0.2287], ["Pd", "3b", 0, 0, 0.5], ["Ga", "6c", 0, 0, 0.1297], ["Ga", "6c", 0, 0, 0.405]], "relaxed_in": "r²SCAN", "starting_structure": "a calculated one from the Alexandria database"}, "ground_state": {"method": "r²SCAN", "program": "our DFT code", "energy_above_hull_meV_per_atom": 102, "magnetic_order": "none"}, "run_times": {"this_property": ["Our DFT code, r²SCAN single point with Bader charges (8 atoms, 722 k-points): 48 s on 4 vCPUs (Intel Xeon)."]}}